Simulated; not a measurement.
{"step": "Al(CH2CHCH2)(CH3)2* → Al(CH2CHCH2)(CH3)* + CH3*", "face": "NiAl(100)", "about": "Part of a network of reactions for the thermal atomic layer deposition of NiAl on itself. The slab was cut from the crystal at rev-vdW-DF2's lattice (a = 2.881 Å), and is 8.6 Å thick, with its lowest 57% of atoms held and Al outermost. In rev-vdW-DF2 its surface energy is 26% above that of the lowest face that was tried, (110), at chemical potentials midway between those of the film's equilibria with its two neighbouring solids. In rev-vdW-DF2's tests of this slab with Cl, CO and an adatom, a finer k-mesh than the energies' moved an energy of adsorption by up to 0.02 eV (1.4%), a wider cell (where the site was the same) by 0.007 eV (0.4%), and more held layers by 0.03 eV (1.9%), where the percentages are of those energies' mean size.", "method": "Plane-wave PAW DFT in our DFT code. rev-vdW-DF2 made the structures and vibrations, from starts that learned potentials proposed, and r²SCAN+rVV10, optB88-vdW and RPBE are single points on those structures. optB88-vdW is close kin to rev-vdW-DF2, so their agreement shows little, and RPBE has no dispersion, so it binds large fragments too weakly. A star marks what is adsorbed. Each fragment is alone in its cell on a clean face, where a film that grows is crowded and rough. Energies are electronic, with no zero-point energy unless they say so. The slab is Al48Ni36, with its lowest 48 atoms held, in a cell of 1.00 nm² by 27.5 Å, with a dipole correction. Its k-mesh is 2×2 shifted for structures and 3×3 shifted for energies, which are extrapolated from a Gaussian smearing of 0.2 eV. Each energy had a search for lower electronic states. rev-vdW-DF2's also tested for a magnet, and the other methods have spin only where it found one. Wavenumbers are with the slab held still, so by the reduced mass the stretch of a bond to one of its atoms is too low, by up to about half where that atom is much the lighter. Reactants and products are each at their lowest found, and apart, from runs that aren't among those timed here. Free molecules and solids were relaxed in rev-vdW-DF2 too, in cells and meshes of their own, and each method has one cutoff for them and the slab. Atoms count as bonded within 1.22 times the sum of their covalent radii plus 0.1 Å, and hollows of different stacking aren't told apart.", "search": "The learned potential PET-MAD began 18 scans and 40 guesses with the bonds half made, and refined the lowest, which it also tried at 24 other places. Another learned potential climbed from 32 copies of the lowest tops. DFT tried 1 of the lowest paths, and a lower one may exist. Moves between sites and conformers are taken to be faster than the step. One calculator jumped between all these structures, which is the likely cause of any warning on its trajectory's energy.", "known_errors": ["Against 15 barriers of small molecules on Ru, Rh, Ir and NiAl, derived from measurements (three are those of functionals that match molecular beams, one of them RPBE), the mean absolute error was 0.41 eV (46% of the mean size) in rev-vdW-DF2, 0.50 (55%) in r²SCAN+rVV10, 0.35 (39%) in optB88-vdW and 0.16 (18%) in RPBE. On average rev-vdW-DF2 put the 7 from the gas 0.56 eV (77%) too low, the 5 splittings on the surface 0.29 eV (31%) too low and the 3 recombinations 0.28 eV (22%) too high. In rev-vdW-DF2, 29 differences between them of over 0.2 eV (0.87 on average) were 58% off, and 86% had the right sign. So rev-vdW-DF2 missed our pass mark (0.2 eV and 25%, with differences under 50% off and 85% right in sign). RPBE met it. Trends between faces are barely tested. No measured case had a halogen, a precursor or a large ligand, or was on Mo or a silicide.", "In all 26 whole reactions that were checked against tabulated enthalpies (of metal halides, carbonyls and RuO₄), all four methods put the way from the gaseous precursor to the film too far uphill, by a mean 1.6 to 1.9 eV a molecule (47% to 57% of the mean size). Their spread doesn't show this error, and how it's shared among the steps is unknown.", "A random 162 steps were searched again on PET-MAD alone, about three times as hard and from another seed. In rev-vdW-DF2 its top was over 0.1 eV lower (about 14% of a typical barrier) in 24, and that much higher in 11. Only 10 of the lower ones were converged saddles that lead to the products, and those were at most 0.5 eV lower.", "As a test of the program alone, VASP made r²SCAN+rVV10 single points on the same structures for 1099 steps of smaller fragments without spin. Its barriers differed from our DFT code's by a mean 0.004 eV (0.6% of their mean size), and by at most 0.03."], "outcome": "The top is a saddle that was converged on DFT's forces, with a negative curvature along its mode. DFT relaxations from its two sides gave the structures before and after it. Those could stop at 0.05 eV/Å, so either may be a shelf and no true minimum.", "top_above_the_reactants_eV": {"rev-vdW-DF2": 0.31, "r²SCAN+rVV10": 0.25, "optB88-vdW": 0.36, "RPBE": 0.41, "range": "0.16 eV, 48% of their mean size (0.11 eV without RPBE)"}, "top_above_the_free_molecule_eV": {"rev-vdW-DF2": -2.36, "r²SCAN+rVV10": -2.55, "optB88-vdW": -2.38, "RPBE": -0.98, "range": "1.57 eV, 76% of their mean size (0.19 eV without RPBE)", "signs": "agree"}, "reaction_energy_eV": {"rev-vdW-DF2": -0.32, "r²SCAN+rVV10": -0.22, "optB88-vdW": -0.36, "RPBE": -0.51, "range": "0.29 eV, 82% of their mean size (0.14 eV without RPBE)", "signs": "agree"}, "rates": {"about": "By transition-state theory, at kT/h over the highest in free energy of the top and the two sides, with no tunnelling, diffusion or count of equivalent paths. Where two fragments meet, a constant is per site, and is to be multiplied by both coverages. The adsorbate's atoms vibrate harmonically on a rigid slab, with imaginary modes and those under 50 cm⁻¹ raised to that, which understates the entropy of what is loosely bound.", "°C": [200, 300, 400], "forward": {"rev-vdW-DF2_zero_point_change_to_the_top_eV": -0.01, "rev-vdW-DF2_prefactor_over_the_top_at_300_°C_per_s": "3.6e+12", "log10_rate_constant_per_s": {"rev-vdW-DF2": [9.4, 10.0, 10.4], "r²SCAN+rVV10": [9.9, 10.4, 10.8], "optB88-vdW": [8.8, 9.5, 9.9], "RPBE": [8.3, 9.1, 9.6], "range": [1.6, 1.3, 1.2], "range_without_RPBE": [1.1, 0.9, 0.9]}}, "backward": {"rev-vdW-DF2_zero_point_change_to_the_top_eV": 0.01, "rev-vdW-DF2_prefactor_over_the_top_at_300_°C_per_s": "2.4e+11", "log10_rate_constant_per_s": {"rev-vdW-DF2": [4.6, 5.8, 6.6], "r²SCAN+rVV10": [6.2, 7.1, 7.8], "optB88-vdW": [3.6, 5.0, 5.9], "RPBE": [1.5, 3.3, 4.5], "range": [4.7, 3.8, 3.3], "range_without_RPBE": [2.6, 2.1, 1.9]}}, "from_the_gas": {"about": "Of an ideal gas that is trapped at every collision, and then either leaves or takes this step, on 15 sites a nm².", "collisions_per_site_and_s_at_10_Pa": [8200.0, 7400.0, 6800.0], "log10_chance_per_collision": {"rev-vdW-DF2": [0.0, 0.0, 0.0], "r²SCAN+rVV10": [0.0, 0.0, 0.0], "optB88-vdW": [0.0, 0.0, 0.0], "RPBE": [0.0, 0.0, -0.1], "range": [0.0, 0.0, 0.1], "range_without_RPBE": [0.0, 0.0, 0.0]}}}, "in_rev-vdW-DF2": {"apart": {"Al(CH2CHCH2)(CH3)2*": "Al to 2 Al; C to 1 Al (×3)", "Al(CH2CHCH2)(CH3)*": "Al to 2 Al; C to 1 Al (×2)", "CH3*": "C to 1 Al"}, "along_the_path": {"before": {"eV_against_the_top_on_the_structures_mesh": -0.11, "parting_Al1–C14_Å": 2.14, "bonded": "Al to 4 Al and 1 Ni; C to 1 Al (×4)"}, "top": {"eV_against_the_top_on_the_structures_mesh": 0.0, "parting_Al1–C14_Å": 2.69, "bonded": "Al to 4 Al and 1 Ni; C to 1 Al (×4)"}, "after": {"eV_against_the_top_on_the_structures_mesh": -0.01, "parting_Al1–C14_Å": 3.07, "bonded": "Al to 4 Al and 1 Ni; C to 1 Al (×4)"}}, "at_the_top": {"bonds_to_the_slab_Å": {"Al1–Ni(s)": [2.58], "Al1–Al(s)": [2.63, 2.64, 2.81, 2.81], "C5–Al(s)": [2.07], "C7–Al(s)": [2.03], "C10–Al(s)": [2.19], "C14–Al(s)": [2.06]}, "own_bonds_Å": {"Al1–C2": 1.97, "C2–C5": 1.55, "C5–C7": 1.55, "Al1–C10": 2.19}, "bader_charge_e": -1.91, "bader_charges_e": {"Al1": 1.67, "C2": -0.66, "C5": -0.59, "C7": -0.64, "C10": -0.91, "C14": -0.76}, "work_function_eV": {"clean": 4.22, "with_it": 3.98}, "d_band_centre_of_the_bonded_atoms_when_clean_eV": -1.98, "largest_move_of_a_slab_atom_Å": 0.47, "wavenumbers_cm-1": "73i 52 111 117 130 146 174 192 201 222 252 253 353 395 411 417 513 535 562 575 604 630 643 651 826 929 963 994 1023 1071 1150 1174 1205 1224 1358 1367 1373 1378 1390 1404 2872 2881 2884 2906 2926 2929 2931 2968 2983 3006 3015", "structure_Å": "Al1 0.00 0.00 1.68; C2 0.60 -1.34 3.00; H3 1.57 -1.07 3.44; H4 -0.11 -1.51 3.83; C5 0.73 -2.58 2.07; H6 -0.03 -3.33 2.36; C7 2.12 -3.26 2.05; H8 2.19 -4.09 2.79; H9 2.89 -2.52 2.35; C10 -0.47 2.04 2.31; H11 -0.60 1.42 3.22; H12 -1.36 2.69 2.35; H13 0.42 2.66 2.50; C14 -2.53 -0.72 2.25; H15 -2.24 0.09 2.94; H16 -2.19 -1.68 2.67; H17 -3.64 -0.73 2.30; Ni(s) -0.21 -0.12 -0.89; Al(s) -0.62 2.03 0.13; Al(s) -2.32 -0.60 0.21; Al(s) 0.23 -2.29 0.08; Al(s) 2.03 0.26 0.00; Al(s) 2.61 -3.79 0.15"}}, "notes": ["No barrier was sought between the gas and its adsorbed state."], "run_times": ["a search for a fragment's poses with the learned potential PET-MAD (101 atoms): 937 s on 16 vCPUs (Intel Xeon).", "a search for a step's saddles with the learned potential PET-MAD (101 atoms): 1,915 s on 16 vCPUs (AMD EPYC).", "rev-vdW-DF2 search for a saddle and its ends in our DFT code, with the learned potential PET-MAD choosing the steps (101 atoms): 280 s on 16 vCPUs (AMD EPYC).", "rev-vdW-DF2 relaxation of a slab in our DFT code (84 atoms): 53 s on 16 vCPUs (Intel Xeon).", "rev-vdW-DF2 single point on a slab in our DFT code, with a search for lower electronic states, 3 runs (84 to 101 atoms): 37 to 413 s each on 16 vCPUs (AMD EPYC, Intel Xeon).", "r²SCAN+rVV10 single point on a slab in our DFT code, with a search for lower electronic states, 2 runs (84 to 101 atoms): 130 to 198 s each on 16 vCPUs (AMD EPYC).", "optB88-vdW single point on a slab in our DFT code, with a search for lower electronic states, 2 runs (84 to 101 atoms): 59 to 73 s each on 16 vCPUs (Intel Xeon).", "RPBE single point on a slab in our DFT code, with a search for lower electronic states, 2 runs (84 to 101 atoms): 44 to 49 s each on 16 vCPUs (Intel Xeon).", "searches for saddles and their ends with a learned potential, and not DFT (101 atoms): 40 s on one shared H100.", "rev-vdW-DF2 force constants of an adsorbate by finite differences in our DFT code, 3 runs (101 atoms): 411 to 675 s each on 16 vCPUs (AMD EPYC, Intel Xeon)."]}